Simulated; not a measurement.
{"film": "amorphous Ga–Zn oxide (Ga:Zn = 1:2)", "defect": "one H in an oxygen vacancy", "series": "Single H atoms in oxygen vacancies in amorphous Ga–Zn oxide (Ga:Zn = 1:2), from site to site", "method": "Plane-wave PAW DFT in our DFT code, at the one k-point (¼, ¼, ¼) and at the film's own fixed lattice. r²SCAN found the structures, with the middle of a smooth cutoff at 330 eV in the searches and then at 540 eV. HSE06, DD-PBE0 and HISS are single points at those structures, at 510 eV. DD-PBE0 has 1/ε∞ = 0.302 of exact exchange, by the film's calculated ε∞, and HISS is a double range-separated hybrid. An even number of electrons was relaxed without spin, and then tested for a lower magnetic state in r²SCAN, but in the hybrids only at saddles with a narrow gap. \"HSE06, relaxed\" is no single point, but has each structure converged again in HSE06. At each charge DFT relaxed starting structures about the site, and for a full shell that stayed there a learned potential proposed more. The lowest form at the site was taken, which needn't be the lowest in the cell. Where hops were searched, it then settled, step by step, into any lower minimum that it reaches with its electrons kept, either over less than 0.2 eV or, if that minimum is no hop away, by a way no higher than its lowest hop. Values are for the settled form unless they say otherwise. Only forms with the H on metal were searched, and a hydroxyl beside trapped electrons may lie lower. Further electrons count as the defect's if a metal within 4.2 Å of the H has a good share of them, so their trap may be a new bond beside it. Some starts at −1 moved metals or an O by 1 to 3 Å to make room for one, and how fast such a form arises is unknown. The learned potential followed up only the first round of those starts, and only where that gave a new or lower form. A formation energy has the Fermi level at the conduction edge, counts O from ½O₂ and H from ½H₂ at rest, and has Kumagai and Oba's correction for a charge's images. A level (q/q′) is the Fermi level at which those charges tie. Levels are counted from the same method's conduction edge in the perfect cell, with its atoms at rest, so a negative one is in the gap and a positive one in the band. That edge is at Γ, from a 2×2×2 mesh. Electrons that spread over more than a quarter of the atoms are the band's, and give no value. Atoms' shares and charges, lengths and harmonic wavenumbers are r²SCAN's. A free energy adds the ideal gas and three modes for each atom that comes or goes, and no other change in the film's vibrations or edges. To see whether the glass itself had relaxed, each full shell's form was undone, with any missing O put back in the best of up to 25 holes. A form one hop away wasn't, and may include such a gain. It's the end of one of the lowest few hops, and others may end lower. In, Ga and Zn count as bonded to O within 2.65, 2.35 and 2.5 Å, and to H within 2.45, 2.2 and 2.25. A bond to O is broken or made if it passes that by 0.15 Å on both sides. Coordinates are in Å from the O, the vacant site, the H or the middle of two H.", "film's_making": "The film is modelled by 7 cubic, periodic and stoichiometric cells of 156 atoms, with no surface and no hydrogen of their own. A learned potential cooled each from a melt, at 30 K/ps from 1,900 to 700 K, at no pressure. Most compositions were cooled more slowly, but those like this one then tend to crystallise. 1 more of this film's cells was dropped for beginning to crystallise. r²SCAN relaxed the cells to zero pressure, though a cube keeps a shear stress of about 1 GPa, and aged them: it put a vacancy (neutral, and +2) or a proton at each O, or a hydride beside each metal atom, relaxed, undid that and relaxed again, and kept any form that was over 0.04 eV lower with no O–O or metal–metal bond. A wider search can still find lower ones. A sputtered or ALD film isn't made so, and its structure may differ.", "known_errors": "At 34 sites r²SCAN's search was repeated with twice the effort and another seed. Of their 60 forms, 49 kept their energy within 0.05 eV. Seven came out lower, by up to 0.4 eV (about 30% of r²SCAN's gap), and four higher, by up to 0.75. Forms in five compositions were relaxed again in cells eight times as large, in r²SCAN at the lower cutoff and with no new search. Some bare vacancies then gave their electrons to the band, and fell by 0.4 to 1.5 eV (30% of r²SCAN's gap or more), so the small cell can hold forms that a film wouldn't. They were all three neutral ones whose filled level lay within 0.3 eV of the conduction edge, three of 13 from there to 0.7, and seven of nine at +1 within 0.6, but none of 13 deeper forms. With electrons kept at the defect, 39 levels moved by 0.05 eV (root mean square; 4% of that gap), and 81 formation energies by 0.06, but 20 others, in which more than five atoms move over 0.5 Å, by 0.18 (15%). At the same structures, 16 r²SCAN levels differed in VASP by 0.04 eV, and 40 formation energies by 0.07 (root mean squares; 3 and 5% of the gap). From each method's conduction edge, 29 levels lay on average 0.57 eV higher in r²SCAN than in the RPA with G₀W₀'s edge, and 0.40 higher in HSE06 (19 and 14% of G₀W₀'s gap). DD-PBE0's and HISS's differed from the RPA's by 2 and 5% of it (root mean squares), though their gaps are 17% wider. Those tests were made before starts that rearrange the film were added at −1. With about twice the starts, that form's energy then stayed within 0.05 eV at 11 of 16 sites, fell at two, by up to 0.7 eV (about half of r²SCAN's gap), and rose at three, by up to 0.5. In cells eight times as large, 20 forms with two electrons trapped beside one H were relaxed again too. Five of the nine whose filled level lay over r²SCAN's conduction edge or within 0.3 eV of it gave them to the band, but none of 11 deeper ones. With their electrons kept, their levels moved by 0.05 eV (root mean square; 3% of r²SCAN's gap). ", "lab_check": "We found no measured thermodynamic level or formation energy of this defect in an amorphous film, so those and their trends with composition are unchecked. In crystalline ZnO, r²SCAN makes H on an O site a shallow donor, as is observed. Five of hydrogen's harmonic wavenumbers in crystalline ZnO and In₂O₃ were 5.3% from measured ones in r²SCAN (root mean square, with the stretches' anharmonicity taken out), which just misses our bar of 5%. This defect's two were 8% low and 5% high. HSE06's gap of amorphous InGaZnO₄ is 21% under measured ones, and DD-PBE0's and HISS's are 8 to 9% over.", "cell": {"atoms": "Ga24 Zn48 O84", "side_Å": 12.61, "film's_density_g/cm³": 5.14}, "site": "cell 3, site 113 (GaZn3), an O that was chosen at random, apart from its cell's others", "that_O_in_the_perfect_film": {"its_metals_(and_how_many_O_each_has)": "Ga at 1.92 Å (4 O), Zn at 1.96 Å (4 O), Zn at 1.99 Å (4 O), Zn at 2.09 Å (4 O)", "Bader_charge_e": -1.29, "electron's_potential_energy_over_the_mean_at_O_eV": -0.62, "atoms_within_3.5_Å_xyz": "O 0.00 0.00 0.00; Ga -0.36 1.47 -1.18; Zn 0.10 0.50 1.89; Zn -1.37 -1.42 0.27; Zn 1.70 -1.21 -0.22; O 1.05 1.55 -2.35; O -1.47 1.68 2.03; O -2.06 1.12 -1.98; O 1.36 -1.98 -1.93; O -2.08 -1.82 -1.47; O 1.20 2.36 1.71; O -0.56 3.12 -0.39; O -2.58 -1.00 1.72; O 3.28 -0.14 -0.25; O 1.94 -2.33 1.35; Zn 2.83 1.16 -1.56; Ga -0.50 3.10 1.44"}, "cell's_gap_eV": {"r²SCAN": 1.33, "HSE06": 2.56, "DD-PBE0": 3.78, "HISS": 3.45, "HSE06, relaxed": 2.59}, "calculated_static_permittivity_in_the_correction": 10.6, "charges": [{"charge": "+1", "starting_structures": "29", "hydrogen_is": "H on metal", "hydrogen": [{"nearest_O_Å": 2.863, "its_metals": "Zn at 1.65 Å (3 O), Zn at 1.66 Å (3 O)", "Bader_charge_e": -0.4}], "from_the_chosen_site_Å": 0.74, "film's_change": {"furthest_move": "O by 1.37 Å", "move_over_0.5_Å": "3 O, 1 Ga and 2 Zn", "bonds_broken": "2 Zn–O", "bonds_made": "1 Ga–O"}, "atoms_within_3.5_Å_xyz": "H 0.00 0.00 0.00; Zn -1.42 -0.84 -0.02; Zn -0.05 0.89 1.40; Zn 2.01 -1.16 -0.65; O 1.10 -1.32 -2.29; O 1.90 -1.95 1.06; O -2.24 -0.95 -1.75; O -1.63 2.03 1.53; O 0.18 0.09 3.07; O 3.06 0.43 -0.52; O 0.99 2.75 1.23; O -1.56 -2.75 0.59; Zn 0.26 -2.95 1.25; O -2.97 -0.50 1.13; Zn 2.43 1.70 -1.72", "H's_wavenumbers_cm⁻¹": [1456, 1278, 508], "formation_energy_eV": {"r²SCAN": 2.93, "HSE06": 3.0, "DD-PBE0": 3.48, "HISS": 3.35, "HSE06, relaxed": 3.01}, "of_which_the_images'_correction_in_r²SCAN_eV": 0.11, "a_lower_form_one_hop_away": {"hop": "from H on metal to a hydroxyl", "barrier_in_r²SCAN_eV": 1.38, "formation_energy_eV": {"r²SCAN": 2.38, "HSE06": 2.46, "DD-PBE0": 3.01, "HISS": 3.03, "HSE06, relaxed": 2.45}}, "to_add_for_a_free_energy_eV": {"note": "Those two gases can't be in equilibrium together. In H₂, water sets a far lower potential for O, which wasn't calculated."}}, {"charge": "0", "starting_structures": "11, of which 1 gave electrons to the conduction band and 1 trapped their charge elsewhere in the film", "hydrogen_is": "H on metal", "hydrogen": [{"nearest_O_Å": 2.703, "its_metals": "Ga at 1.65 Å (3 O), Zn at 1.94 Å (3 O)", "Bader_charge_e": -0.42}], "trapped_electrons": {"of_the_highest_filled_level": "Zn with 3 O has 17% (and gains 0.32 e), Zn with 3 O has 11% (and gains 0.21 e), Zn with 3 O has 10% (and gains 0.17 e)", "closest_of_those_metals": "Zn–Zn at 2.59 Å, against 2.91 in the perfect film"}, "from_the_chosen_site_Å": 0.57, "film's_change": {"furthest_move": "O by 0.32 Å"}, "trapped_electrons'_Kohn–Sham_level_eV": {"r²SCAN": -0.43, "HSE06": -1.13, "DD-PBE0": -2.21, "HISS": -1.71, "HSE06, relaxed": -1.0}, "formation_energy_eV": {"r²SCAN": 4.47, "HSE06": 4.43, "DD-PBE0": 4.53, "HISS": 4.81, "HSE06, relaxed": 4.41}}, {"charge": "−1", "starting_structures": "66, of which 12 gave electrons to the conduction band, 3 went to another place or bonding and 2 trapped their charge elsewhere in the film", "hydrogen_is": "H on metal", "hydrogen": [{"nearest_O_Å": 2.677, "its_metals": "Ga at 1.54 Å (3 O)", "Bader_charge_e": -0.42}], "trapped_electrons": {"of_the_highest_filled_level": "Zn with 3 O has 14% (and gains 0.45 e), Zn with 2 O has 13% (and gains 0.39 e), Zn with 3 O has 12% (and gains 0.31 e)", "closest_of_those_metals": "Zn–Zn at 2.40 Å, against 2.91 in the perfect film"}, "from_the_chosen_site_Å": 0.79, "film's_change": {"furthest_move": "Zn by 0.47 Å"}, "atoms_within_3.5_Å_xyz": "H 0.00 0.00 0.00; Ga -0.14 1.25 -0.89; Zn -0.75 -2.02 0.88; Zn 0.37 -0.43 2.28; Zn 1.75 -1.75 0.55; O -1.81 0.86 -1.78; O 1.39 1.28 -1.94; O -1.05 0.95 2.40; O -0.33 2.81 0.08; O -1.65 -2.15 -0.86; Ga -1.84 -0.96 -2.27; Ga -0.15 2.45 1.89; O 1.56 1.79 2.07; Zn 2.99 0.67 -0.95; O 1.67 -2.44 -1.27; O 3.32 -0.62 0.38", "H's_wavenumbers_cm⁻¹": [2015, 612, 586], "trapped_electrons'_Kohn–Sham_level_eV": {"r²SCAN": -0.31, "HSE06": -1.02, "DD-PBE0": -2.08, "HISS": -1.56, "HSE06, relaxed": -1.0}, "formation_energy_eV": {"r²SCAN": 4.39, "HSE06": 4.06, "DD-PBE0": 3.66, "HISS": 4.11, "HSE06, relaxed": 4.01}, "of_which_the_images'_correction_in_r²SCAN_eV": 0.12, "to_add_for_a_free_energy_eV": {"note": "Those two gases can't be in equilibrium together. In H₂, water sets a far lower potential for O, which wasn't calculated."}}], "level_(+1/−1)_from_the_conduction_edge_eV": {"r²SCAN": 0.73, "HSE06": 0.53, "DD-PBE0": 0.09, "HISS": 0.38, "HSE06, relaxed": 0.5}, "that_level_with_the_lower_forms_one_hop_away_eV": {"r²SCAN": 1.0, "HSE06": 0.8, "DD-PBE0": 0.33, "HISS": 0.54, "HSE06, relaxed": 0.78}, "stable_charge_at_the_conduction_edge,_before_any_hop": {"r²SCAN": "+1", "HSE06": "+1", "DD-PBE0": "+1", "HISS": "+1", "HSE06, relaxed": "+1"}, "those_methods_agree_on_it": true, "formation_energy_of_this_site's_vacancy_with_no_H,_before_any_settling_elsewhere,_by_charge_eV": {"+2": {"r²SCAN": 3.38, "HSE06": 3.66, "DD-PBE0": 4.75, "HISS": 4.58, "HSE06, relaxed": 3.69}, "0": {"r²SCAN": 3.11, "HSE06": 2.94, "DD-PBE0": 3.0, "HISS": 3.15, "HSE06, relaxed": 2.93}}, "energy_of_filling_it_from_H₂,_for_each_H,_with_electrons_at_the_conduction_edge_eV": {"from charge 0 to +1": {"r²SCAN": -0.18, "HSE06": 0.06, "DD-PBE0": 0.49, "HISS": 0.2, "HSE06, relaxed": 0.08}, "from charge +2 to +1": {"r²SCAN": -0.46, "HSE06": -0.66, "DD-PBE0": -1.27, "HISS": -1.24, "HSE06, relaxed": -0.68}}, "notes": ["At charge +1, the film doesn't go back once the defect is undone, but in r²SCAN stays 0.33 eV over where it began.", "At charge 0, in r²SCAN, the highest filled level lies over the conduction edge or within 0.6 eV of it, so in a larger cell the band may take its electrons."], "note_on_the_runs": "A run of rough relaxations has up to four, with the time of all and the steps of the longest.", "run_times": ["rough r²SCAN relaxations of a search, in our DFT code, 46 runs (156 atoms): 56 to 2,764 s each on 4 vCPUs (AMD EPYC, Intel Xeon).", "relaxations with a learned potential, and not DFT, 2 runs (156 atoms): 5 to 8 s each on one shared H100.", "r²SCAN relaxation and single point, in our DFT code, 5 runs (156 atoms): 153 to 895 s each on 8 vCPUs (AMD EPYC, Intel Xeon).", "single points in HSE06, DD-PBE0, HISS, with the search for lower states, in our DFT code, 4 runs (156 atoms): 38 to 190 s each on one H100.", "HSE06 relaxation and single point, in our DFT code, 3 runs (156 atoms): 22 to 30 s each on one H100.", "r²SCAN force constants by finite differences, in our DFT code, 3 runs (156 atoms): 310 to 660 s each on 8 vCPUs (Intel Xeon).", "HSE06 relaxation and single point, in our DFT code (156 atoms): 2,833 s on 16 vCPUs (Intel Xeon 6975P-C).", "the molecule O₂ in each method, in our DFT code (2 atoms): 43 s on one H200.", "the molecule H₂ in each method, in our DFT code (2 atoms): 42 s on one H200.", "single points in r²SCAN, HSE06, DD-PBE0, HISS, with the search for lower states, in our DFT code (156 atoms): 112 s on one H100.", "single points in HSE06, with the search for lower states, in our DFT code (156 atoms): 38 s on one H100."]}